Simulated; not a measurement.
{"formula": "CaNiPdAs2", "space_group": "I-4m2", "property": "band gap", "method": {"name": "HSE06, without phonons or spin–orbit coupling", "program": "dft", "known_error": "In our tests HSE06 closed several narrow gaps, of up to 0.3 eV, and an optical one of 0.75 eV. A zero can also be false where the real crystal has a lower symmetry."}, "structure": {"cell": {"a": 4.185, "c": 10.109}, "sites": [["Ca", "2a", 0, 0, 0], ["Ni", "2c", 0, 0.5, 0.25], ["Pd", "2d", 0, 0.5, 0.75], ["As", "4e", 0, 0, 0.3756]], "relaxed_in": "r²SCAN", "starting_structure": "a calculated one from the Open Quantum Materials Database"}, "values": {"band_gap_eV": 0.0}, "ground_state": {"method": "r²SCAN", "program": "dft", "energy_above_hull_meV_per_atom": 54, "band_gap_eV": 0.0, "magnetic_order": "none"}, "run_times": {"this_property": ["HSE06 single point with band energies (5 atoms, 243 k-points, bands at 6 k-points): 25 s on 16 vCPUs (AMD EPYC)."]}}